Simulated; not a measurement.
{"formula": "BaSrCe2O6", "space_group": "P2_1/m", "property": "band gap", "method": {"name": "HSE06, without phonons or spin–orbit coupling, but for the values that name the coupling", "program": "dft", "known_error": "In our three tests on gaps that end in an empty f level, HSE06 without spin–orbit coupling lay 0 to 1.1 eV above the measured optical gap."}, "notes": ["The change that spin–orbit coupling makes to the gap is from HSE06 made self-consistent with it."], "caution": "The crystal's structure or ground state is in some doubt; see the notes after the results.", "structure": {"cell": {"a": 6.132, "b": 8.716, "c": 6.204, "beta": 89.9}, "sites": [["Ba", "2e", 0.0078, 0.25, 0.534], ["Sr", "2e", 0.4895, 0.25, 0.0392], ["Ce", "2a", 0, 0, 0], ["Ce", "2d", 0.5, 0, 0.5], ["O", "2e", 0.5803, 0.25, 0.4513], ["O", "2e", 0.8986, 0.25, 0.9853], ["O", "4f", 0.2101, 0.0426, 0.29], ["O", "4f", 0.2946, 0.0555, 0.7952]], "relaxed_in": "r²SCAN", "starting_structure": "a calculated one from the Materials Project"}, "values": {"band_gap_eV": 4.17, "gap_type": "direct", "valence_top_at": "Γ", "conduction_bottom_at": "Γ", "least_direct_gap_eV": 4.17, "band_gap_with_spin_orbit_eV": 3.9, "least_direct_gap_with_spin_orbit_eV": 3.9}, "ground_state": {"method": "r²SCAN", "program": "dft", "energy_above_hull_meV_per_atom": 21, "band_gap_eV": 2.54, "magnetic_order": "none"}, "notes_on_the_results": {"notes": ["The remaining notes are on the crystal's structure and ground state.", "Learned potentials relaxed some other structures of this formula and put them higher, and DFT didn't calculate them, so one may still be lower."]}, "run_times": {"this_property": ["HSE06 single point with band energies, 2 runs (20 atoms, bands at 8 k-points): 77 s (12 k-points) and 2.6 min (36 k-points) on 16 vCPUs (AMD EPYC).", "r²SCAN+SOC single point with band energies (20 atoms, 24 k-points, with a search for the band edges over many further k-points): 27 s on 16 vCPUs (Intel Xeon).", "HSE06+SOC single point (20 atoms, 12 k-points): 8.2 min on 16 vCPUs (Intel Xeon).", "Together these used 3.4 vCPU-hours."]}}